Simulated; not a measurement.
{"material": "amorphous Ga₉₀Hf₁₀ oxide", "family": "amorphous oxide semiconductors", "design": {"base": "Ga", "second": "Hf", "second_percent": 10, "third": null, "third_percent": 0, "fourth": null, "fourth_percent": 0}, "nominal_atomic_percent": {"Ga": 35.29, "Hf": 3.92, "O": 60.78}, "method": "One cell of this glass, which learned potentials quenched from the melt and DFT then relaxed. One cell's values scatter about the glass's. Springs kept the hot anions from pairing. So fast a quench leaves more disorder than a real glass has, and the composition may really crystallise or unmix. VASP then calculated the cells in r²SCAN+rVV10 at one k-point, without spin. A cell counts as relaxed if no force is over 0.15 eV/Å. A learned potential proposes how the ions follow a strain or a field, and directions in which it slides are pinned. That can leave one cell's modulus a fifth too high. The moduli are Voigt's averages, an upper bound. Neighbours are counted within 1.32 times the cation's usual distance to its three nearest anions, and their means are over the cations. The mean bond length averages each kind of bond's median. The formation energy is from the elements' crystals and molecules, whose runs had their own cutoff and k-meshes, with no correction. The electrons' responses are plain r²SCAN's. The spectrum is of independent electrons on a finer mesh, with the empty bands raised by HSE06's shift. Tauc's line is fitted where α is 30,000 to 200,000 per cm, and no gap is given where it ends well below the cells' lowest transitions. The index is at 633 nm, from ε∞ in a finite field, with that spectrum's dispersion.", "check_against_measurements": {"summary": "Against measurements on dense films and bulk glasses of oxides and oxynitrides, this method's mean error, and its root-mean-square error in a change, were: density 1% low and 5% (45 cases); Young's modulus 18% low and 21% (29 cases); index 1% high and 3% (34 cases); dielectric constant κ 3% low and 37% (76 cases); Tauc gap 13% low and 23% (31 cases, and 1 with no value). Over amorphous materials of all sorts, they were 1% high and 2% for 50 bond lengths, and 1% high and 13% for 53 coordination numbers. No formation energy or thermal conductivity was compared.", "properties": {"density": {"bar": "met", "least_change_taken_as_resolved": "12%"}, "Young's modulus": {"bar": "missed, with an error in a change of 21% (23% among films), against a bar of 11% and 64% for predicting no change", "least_change_taken_as_resolved": "26%"}, "refractive index": {"bar": "missed, with an error in a change of 4.1% among films, against a bar of 3.5% and 19% for predicting no change", "least_change_taken_as_resolved": "7%"}, "dielectric constant κ": {"bar": "missed, with an error in a change of 37% (45% among films), against a bar of 15% and 90% for predicting no change", "least_change_taken_as_resolved": "57%"}, "mean bond length": {"bar": "missed, with an error in a change of 2.7% among films, against a bar of 2% and 22% for predicting no change", "least_change_taken_as_resolved": "4%"}, "mean coordination number": {"bar": "missed, with an error in a change of 13% (15% among films), against a bar of 10% and 69% for predicting no change", "least_change_taken_as_resolved": "17%"}}}, "atoms_in_the_cell": {"Ga": 36, "Hf": 4, "O": 62}, "density_g_per_cm3": 5.507, "youngs_modulus_gpa": 107.205, "mean_coordination": 4.725, "mean_bond_length_angstrom": 1.917, "formation_energy_ev_per_atom": -2.165, "bulk_modulus_gpa": 93.363, "shear_modulus_gpa": 40.961, "failures": [], "structure_from_the_learned_potential": {"cubic_cell_side_angstrom": 10.88, "positions_angstrom": {"Ga": [[8.033, 6.466, 1.913], [1.952, 9.225, 9.4], [2.401, 8.032, 1.452], [1.29, 3.921, 8.464], [4.432, 1.584, 4.666], [2.078, 1.22, 10.58], [2.115, 8.261, 6.351], [4.707, 10.085, 0.091], [6.099, 5.125, 7.09], [10.25, 8.578, 0.168], [4.149, 2.863, 8.925], [7.321, 9.64, 9.6], [9.776, 0.045, 8.671], [1.312, 0.392, 7.08], [0.427, 5.473, 5.536], [0.353, 6.751, 8.462], [1.804, 10.413, 4.034], [8.449, 3.796, 0.721], [3.395, 3.95, 6.053], [5.963, 4.784, 10.454], [7.279, 1.186, 3.877], [10.811, 7.981, 2.901], [8.085, 6.689, 9.756], [4.982, 6.512, 1.618], [2.6, 6.639, 4.073], [9.008, 1.9, 6.147], [9.128, 4.427, 8.278], [7.43, 2.123, 9.072], [1.564, 2.639, 3.654], [6.18, 7.749, 7.235], [9.401, 4.107, 3.875], [10.219, 0.72, 2.09], [4.763, 10.187, 2.782], [10.391, 2.311, 10.605], [8.512, 7.063, 5.194], [7.75, 9.926, 6.344]], "Hf": [[3.641, 6.578, 9.24], [4.568, 2.623, 1.581], [7.807, 9.397, 2.143], [5.006, 0.138, 7.5]], "O": [[2.866, 8.327, 8.041], [6.897, 3.011, 10.705], [0.507, 0.846, 0.585], [3.603, 2.308, 10.598], [9.416, 5.467, 5.202], [0.725, 6.715, 4.017], [6.443, 10.12, 3.48], [3.305, 7.975, 5.04], [6.925, 6.507, 6.041], [5.179, 3.931, 6.15], [2.911, 10.495, 10.364], [8.465, 2.708, 4.547], [4.187, 8.928, 1.568], [5.668, 2.113, 3.348], [8.897, 7.652, 3.32], [5.632, 1.037, 5.856], [8.244, 2.914, 7.526], [8.391, 0.482, 2.535], [0.398, 8.207, 9.524], [4.814, 0.584, 1.358], [9.488, 6.248, 8.644], [9.191, 9.651, 9.899], [8.848, 8.541, 6.136], [1.563, 9.051, 2.884], [8.609, 4.786, 2.378], [7.144, 7.946, 8.825], [10.45, 1.117, 7.019], [8.227, 0.429, 5.319], [7.567, 5.497, 0.24], [2.816, 7.884, 10.538], [1.788, 5.622, 9.033], [5.116, 6.617, 10.642], [5.631, 1.823, 8.544], [2.859, 2.464, 5.041], [1.358, 9.94, 5.775], [7.18, 5.037, 8.604], [5.423, 10.009, 9.27], [2.37, 5.249, 5.349], [3.258, 6.552, 2.348], [0.318, 3.842, 4.221], [8.662, 7.633, 0.537], [9.711, 2.568, 1.466], [5.197, 4.554, 1.371], [9.606, 3.971, 10.069], [10.833, 4.343, 7.277], [2.829, 2.791, 2.356], [0.724, 7.038, 6.69], [2.822, 3.267, 7.684], [0.672, 0.967, 3.497], [5.95, 9.393, 6.553], [4.864, 6.55, 7.616], [9.944, 9.61, 1.85], [6.467, 7.29, 2.376], [3.573, 0.061, 3.948], [3.122, 0.534, 7.392], [4.528, 4.585, 9.299], [1.07, 2.518, 9.606], [6.763, 9.733, 0.522], [9.032, 1.395, 9.723], [0.788, 10.63, 8.727], [0.543, 7.472, 1.214], [7.835, 10.79, 8.037]]}}, "structure_relaxed_by_dft": {"cubic_cell_side_angstrom": 10.833, "positions_angstrom": {"Ga": [[7.985, 6.449, 1.856], [2.081, 9.147, 9.409], [2.379, 8.001, 1.441], [1.232, 3.946, 8.456], [4.435, 1.633, 4.63], [2.019, 1.105, 10.48], [2.157, 8.235, 6.318], [4.713, 10.026, 0.161], [6.075, 5.036, 6.967], [10.177, 8.583, 0.101], [4.059, 2.774, 8.853], [7.232, 9.642, 9.505], [10.003, 0.141, 8.763], [1.498, 0.493, 7.078], [0.398, 5.451, 5.497], [0.316, 6.799, 8.394], [1.786, 10.381, 4.046], [8.345, 3.769, 0.745], [3.328, 3.914, 6.026], [5.898, 4.72, 10.393], [7.185, 1.126, 4.032], [10.743, 7.951, 2.857], [7.955, 6.68, 9.667], [4.939, 6.544, 1.571], [2.58, 6.595, 4.031], [9.06, 1.876, 6.154], [9.068, 4.429, 8.256], [7.426, 2.034, 9.003], [1.536, 2.621, 3.609], [6.073, 7.677, 7.116], [9.314, 4.051, 3.853], [10.11, 0.722, 2.119], [4.728, 10.051, 2.868], [10.372, 2.395, 10.662], [8.463, 7.034, 5.148], [7.798, 9.852, 6.383]], "Hf": [[3.632, 6.486, 9.166], [4.549, 2.574, 1.55], [7.744, 9.348, 2.141], [5.202, 0.192, 7.422]], "O": [[2.944, 8.288, 7.998], [6.844, 2.941, 10.651], [0.438, 0.845, 0.596], [3.63, 2.106, 10.51], [9.346, 5.433, 5.168], [0.701, 6.67, 3.959], [6.425, 10.004, 3.531], [3.32, 7.949, 4.972], [6.85, 6.45, 5.917], [5.121, 3.833, 6.044], [2.839, 10.294, 10.644], [8.391, 2.676, 4.596], [4.217, 8.774, 1.615], [5.635, 2.163, 3.294], [8.85, 7.656, 3.293], [5.814, 1.034, 5.653], [8.26, 2.885, 7.508], [8.298, 0.474, 2.604], [0.424, 8.309, 9.402], [4.795, 0.522, 1.465], [9.422, 6.262, 8.616], [9.144, 9.607, 9.649], [8.861, 8.431, 6.206], [1.532, 9.023, 2.878], [8.497, 4.773, 2.391], [7.036, 7.948, 8.714], [10.511, 1.098, 7.094], [8.395, 0.345, 5.344], [7.511, 5.468, 0.215], [2.813, 7.728, 10.498], [1.733, 5.653, 8.964], [5.148, 6.586, 10.534], [5.636, 1.943, 8.395], [2.8, 2.412, 5.027], [1.413, 9.942, 5.828], [7.118, 5.021, 8.526], [5.279, 10.009, 9.227], [2.339, 5.231, 5.321], [3.204, 6.47, 2.305], [0.286, 3.805, 4.212], [8.585, 7.642, 0.471], [9.638, 2.596, 1.56], [5.148, 4.529, 1.349], [9.536, 3.995, 10.065], [10.747, 4.328, 7.229], [2.794, 2.762, 2.31], [0.729, 7.043, 6.624], [2.716, 3.228, 7.633], [0.631, 0.95, 3.509], [5.967, 9.341, 6.449], [4.797, 6.422, 7.491], [9.846, 9.593, 1.775], [6.446, 7.314, 2.334], [3.566, 0.047, 4.013], [3.305, 0.638, 7.348], [4.404, 4.513, 9.29], [1.107, 2.635, 9.706], [6.738, 9.728, 0.479], [9.065, 1.408, 9.719], [1.08, 10.792, 8.845], [0.512, 7.477, 1.154], [7.486, 0.073, 8.02]]}}, "run_times": ["melt and quench on the learned potential PET-MAD-S 1.6 (with VASP's single points, to correct its pressure), 6 runs (102 atoms): 2,341 to 4,854 s each on 16 vCPUs (AMD EPYC).", "r²SCAN+rVV10 relaxation in VASP, 6 runs (102 atoms): 595 to 2,728 s each on 16 vCPUs (AMD EPYC, Intel Xeon).", "r²SCAN response to a field in VASP, 4 runs (102 atoms): 2,086 to 2,915 s each on 16 vCPUs (AMD EPYC).", "r²SCAN+rVV10 force constants in VASP, 4 runs (102 atoms): 1,208 to 1,835 s each on 16 vCPUs (AMD EPYC, Intel Xeon).", "r²SCAN+rVV10 elastic constants in VASP, 6 runs (102 atoms): 1,759 to 3,531 s each on 16 vCPUs (AMD EPYC).", "HSE06 levels in VASP, 4 runs (102 atoms): 253 to 617 s each on 16 vCPUs (AMD EPYC, Intel Xeon).", "r²SCAN optical spectrum in VASP, 4 runs (102 atoms): 2,118 to 3,299 s each on 16 vCPUs (AMD EPYC, Intel Xeon)."]}